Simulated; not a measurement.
{"formula": "Cu5AgAu4", "space_group": "Pmmm", "property": "relaxed structure and formation energy", "method": {"name": "r²SCAN", "program": "our DFT code", "known_error": "On alloys and other crystals with few anions or none in our tests, it missed measured formation enthalpies by 0.05 eV per atom and volumes by 1.5% on average. Its competing phases and elements may have used any of our builds. Put on one zero, their energies agreed within 0.13 meV per atom in nine of ten, but about one magnetic run in fifty ended in another state."}, "notes": ["A learned potential took the relaxation's first steps, and DFT finished it. No distortion of lower symmetry was looked for, except any that an order of spins or orbitals brings, so the crystal may be unstable against one.", "The values with spin–orbit coupling rest on a further run, with no atom moved. All the others leave it out. In our tests on six compounds, our DFT code and VASP differed by 0.01 eV per atom on average in the coupling's effect on the formation energy.", "The hull is built from a list of measured and predicted phases of these elements, in the same method. Most of those were relaxed by a learned potential and then loosely by DFT, which in a few left the potential's cell as it was.", "In our tests the cohesive energies of 22 transition metals missed by 0.4 eV per atom on average, and a compound carries its elements' errors in proportion.", "The states at the Fermi level are averaged over about 0.1 eV.", "A label such as Cu1 counts that element's sites, in the structure's order.", "The formation energy is relative to fcc Cu, fcc Ag and fcc Au.", "Our list of phases has no other structure of this formula, so none was compared."], "values": {"formation_energy_eV_per_atom": -0.023, "energy_above_hull_meV_per_atom": 32, "cohesive_energy_eV_per_atom": 3.63, "band_gap_eV": 0.0, "states_at_fermi_level_per_eV_per_atom": 0.28, "unenhanced_sommerfeld_coefficient_mJ_per_K2_per_mol_of_atoms": 0.66, "density_g_per_cm3": 13.89, "volume_Å3_per_atom": 14.5, "magnetic_order": "none", "formation_energy_with_spin_orbit_eV_per_atom": -0.034, "band_gap_with_spin_orbit_eV": 0.0, "states_at_fermi_level_with_spin_orbit_per_eV_per_atom": 0.29, "dimensions_of_bonding": 3, "is_polar": false, "nearest_neighbours_Å": {"Cu–Au": 2.68, "Cu–Ag": 2.69}, "neighbours": {"Cu1": "8 Au at 2.69 Å and 4 Cu (2 at 2.85 and 2 at 2.87 Å) [cuboctahedron]", "Cu2": "8 Au (4 at 2.69 and 4 at 2.70 Å) and 4 Cu (3 at 2.85 and 1 at 2.87 Å) [cuboctahedron]", "Cu3": "4 Au at 2.68 Å, 4 Ag at 2.69 Å and 4 Cu (3 at 2.85 and 1 at 2.88 Å) [cuboctahedron]", "Ag": "8 Cu at 2.69 Å, 2 Au at 2.85 Å and 2 Ag at 2.85 Å [cuboctahedron]", "Au1": "8 Cu at 2.69 Å and 4 Au (2 at 2.85, 1 at 2.87 and 1 at 2.88 Å) [cuboctahedron]", "Au2": "8 Cu (4 at 2.68 and 4 at 2.70 Å), 1 Ag at 2.85 Å and 3 Au (2 at 2.85 and 1 at 2.88 Å) [cuboctahedron]"}, "lowest_mixture_of_other_formulas": [{"formula": "Cu4AgAu5", "space_group": "P4/mmm", "share_of_atoms": 0.5, "formation_energy_eV_per_atom": -0.061, "structure_is_from": "Alexandria"}, {"formula": "Cu3Au", "space_group": "Pm-3m", "share_of_atoms": 0.4, "formation_energy_eV_per_atom": -0.041, "structure_is_from": "the Materials Project"}, {"formula": "AgAu", "space_group": "P4/mmm", "share_of_atoms": 0.1, "formation_energy_eV_per_atom": -0.079, "structure_is_by_analogy": true}], "energy_above_that_mixture_meV_per_atom": 32}, "structure": {"cell": {"a": 2.848, "b": 3.557, "c": 14.316}, "sites": [["Cu", "1a", 0, 0, 0], ["Cu", "2q", 0, 0, 0.2003], ["Cu", "2q", 0, 0, 0.3995], ["Ag", "1h", 0.5, 0.5, 0.5], ["Au", "2t", 0.5, 0.5, 0.1002], ["Au", "2t", 0.5, 0.5, 0.3011]], "relaxed_in": "r²SCAN", "before_relaxation": {"source": "a calculated one from the Alexandria database", "space_group": "Pmmm", "cell": {"a": 2.826, "b": 3.688, "c": 14.471}, "sites": [["Cu", "1a", 0, 0, 0], ["Cu", "2q", 0, 0, 0.2002], ["Cu", "2q", 0, 0, 0.3996], ["Ag", "1h", 0.5, 0.5, 0.5], ["Au", "2t", 0.5, 0.5, 0.1002], ["Au", "2t", 0.5, 0.5, 0.301]]}}, "notes_on_the_results": {"notes": ["No lower state came from starting with parallel spins."]}, "run_times": {"relaxation_and_ground_state": ["The learned potential PET-MAD, first guess at the structure, which DFT may not use (10 atoms): 12 s on 4 vCPUs (AMD EPYC).", "Our DFT code, r²SCAN single point, 5 runs (10 atoms): from 16 s (60 k-points, spin-polarised) to 42 s (630 k-points) on 4 vCPUs (AMD EPYC), summing to 2.0 min.", "Our DFT code, r²SCAN relaxation, 2 runs (10 atoms, 6 steps): 16 s (256 k-points) and 26 s (630 k-points) on 16 vCPUs (AMD EPYC).", "Our DFT code, r²SCAN single point with band energies (10 atoms, 288 k-points, bands at 300 k-points): 17 s on 16 vCPUs (AMD EPYC).", "Our DFT code, r²SCAN single point with density of states (10 atoms, 126 k-points, 1,008-point k-mesh for the density of states): 12 s on 16 vCPUs (AMD EPYC).", "Our DFT code, r²SCAN+SOC single point with density of states (10 atoms, 126 k-points, 1,008-point k-mesh for the density of states): 42 s on 16 vCPUs (AMD EPYC).", "Together these used 39 vCPU-minutes."]}}